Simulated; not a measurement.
{"film": "amorphous Ga–Zn oxide (Ga:Zn = 1:2)", "defect": "one added H", "method": "Plane-wave PAW DFT in VASP 6.6.1, with the potentials In_d, Ga_d_GW, Zn, O and H, at 450 eV, in a periodic amorphous cell of about 72 metal atoms, made self-consistent at the one k-point (¼, ¼, ¼). Each run begins with a rough one in PBEsol, which in a charged cell gives a BRMIX warning, as it starts from neutral atoms. Every run is a single point at a structure that r²SCAN relaxed in our DFT code, in a cell that a learned potential had quenched. A defect's structure is a minimum from a search about one site. It needn't be the lowest there, nor its charge the stable one. The cell has one defect for about 100 O, and a uniform background cancels any charge. Its O are matched to the perfect film's by the least movement, which also names any vacant site, and a distance from the defect is from the nearest of that site and its H. r²SCAN and LAK are meta-GGAs, and HSE06 is a screened hybrid. A quadrupole coupling, as NMR sees it, is C_Q = eQV_zz/h, where V_zz is the largest principal value in size of the electric field gradient at the nucleus, with the atoms at rest and no spin. η is that tensor's asymmetry, from 0 to 1, and near 1 the sign of C_Q means little. Q is 2.85783 for ²H, −25.58 for ¹⁷O, 772 for ¹¹⁵In, 107 for ⁷¹Ga and 122 for ⁶⁷Zn, in mb (Pyykkö, Mol. Phys. 116, 1328, 2018), the last good to 8%. The cores are frozen, so their polarisation is left out. The atoms described are any H, any hydroxyl's O, the nearest metal to any H on metal and, where electrons are trapped, the nearby metal or pair of metals whose spheres gain most s electrons in r²SCAN. Beside an H, those must also match the metals that hold the electrons in our DFT code. If that leaves no O or no metal, the most changed one is added, which is that within 4 Å whose 1s level the defect moves most, up or down. In, Ga and Zn count as bonded to O within 2.65, 2.35 and 2.5 Å, and to H within 2.45, 2.2 and 2.25, and H to O within 1.3.", "film's_making": "The film is modelled by 7 cubic, periodic and stoichiometric cells of 156 atoms, with no surface and no hydrogen of their own. A learned potential cooled each from a melt, at 30 K/ps from 1,900 to 700 K, at no pressure. Most compositions were cooled more slowly, but those like this one then tend to crystallise. 1 more of this film's cells was dropped for beginning to crystallise. r²SCAN relaxed the cells to zero pressure, though a cube keeps a shear stress of about 1 GPa, and aged them: it put a vacancy (neutral, and +2) or a proton at each O, or a hydride beside each metal atom, relaxed, undid that and relaxed again, and kept any form that was over 0.04 eV lower with no O–O or metal–metal bond. A wider search can still find lower ones. A sputtered or ALD film isn't made so, and its structure may differ.", "known_errors": "Against PySCF's r²SCAN with all electrons in 11 small molecules, the gradients at In, Ga and Zn were on average 10 to 12% too small with the usual potentials, and 2 to 4% with semicore ones, which free the next s and p shells. With either they were about 4% too small at O, and 3% too large at H. In four cells of amorphous InGaZnO₄, semicore potentials raised In's by 10%, Ga's by 9% and Zn's by 4%. No value here is corrected for that. In five defects' cells with the usual potentials, a cutoff of 600 eV or four k-points moved an element's in r²SCAN by under 1% on average. No larger cell was tried, and no second code has repeated a film.", "lab_check": "Against seven measured couplings of Zn, Ga and O in crystalline oxides and hydroxides, r²SCAN's median miss was 20%, which misses our bar of 15%, LAK's 20% and HSE06's 18%. r²SCAN's were 20 to 26% too small at three Ga, 43% at the one Zn, and up to 17% too large at three O. With semicore potentials, which we tried afterwards, its median miss was 18%. We found none at In or H, or in a film.", "series": "Quadrupole couplings: added H atoms in amorphous Ga–Zn oxide (Ga:Zn = 1:2)", "cell": {"name": "cell 2, site 95", "atoms_with_no_defect": "Ga24 Zn48 O84", "side_Å": 12.45, "film's_density_g/cm³": 5.14}, "charge": "+1", "hydrogen_is": "a hydroxyl", "atoms_within_4_Å_of_the_defect_or_described_below,_by_their_numbers_in_this_cell,_xyz_in_Å": "H 156: 0.00 0.00 0.00; O 95: 0.87 -0.30 -0.32; Ga 3: 2.10 -0.27 1.15; Zn 69: 0.50 -2.13 -1.23; O 89: -0.27 1.80 1.75; O 92: -1.97 1.54 -0.62; Zn 43: 1.83 1.52 -1.15; Ga 11: -0.79 2.67 0.23; O 149: 0.30 -2.20 1.83; O 72: -1.36 -2.55 -1.01; Zn 49: -2.98 0.44 0.63; O 154: 2.81 1.44 0.61; O 132: 0.83 3.09 -0.58; Zn 56: -1.55 -1.82 2.25; O 73: 1.68 0.08 2.89; O 123: -2.48 -0.15 2.39; O 98: -1.88 -0.16 -2.99; O 96: 1.13 -1.50 -3.02; Ga 18: -2.59 -1.55 -1.93; O 129: 1.31 1.49 -3.05; Ga 10: 1.05 1.79 3.04; O 83: 3.24 -1.65 0.95; Ga 0: -2.39 1.64 -2.55; Zn 41: -1.83 1.54 3.11; O 99: -3.76 -0.95 -0.61", "nuclei": [{"nucleus": "²H of atom 156", "is": "a hydroxyl's H", "neighbours_(and_how_many_O_each_metal_has)": "nearest O at 0.970 and 2.52 Å; its O has Ga at 1.92 Å (4 O), Zn at 2.08 Å (4 O), Zn at 2.22 Å (5 O)", "C_Q_MHz": {"r²SCAN": 0.288, "LAK": 0.289, "HSE06": 0.29}, "η": {"r²SCAN": 0.02, "LAK": 0.03, "HSE06": 0.02}}, {"nucleus": "¹⁷O of atom 95", "is": "a hydroxyl's O", "neighbours_(and_how_many_O_each_metal_has)": "Ga at 1.92 Å (4 O), Zn at 2.08 Å (4 O), Zn at 2.22 Å (5 O); H at 0.970 Å", "from_the_defect_Å": 0.97, "in_the_perfect_film": "Ga at 1.81 Å (4 O), Zn at 1.90 Å (4 O), Zn at 1.95 Å (5 O)", "moved_from_there_Å": 0.06, "in_the_perfect_film_in_r²SCAN": {"C_Q_MHz": 4.42, "η": 0.26}, "C_Q_MHz": {"r²SCAN": -6.08, "LAK": -6.37, "HSE06": -6.09}, "η": {"r²SCAN": 0.43, "LAK": 0.39, "HSE06": 0.44}}, {"nucleus": "⁷¹Ga of atom 3", "is": "the most changed metal within 4 Å", "neighbours": "O at 1.79, 1.83, 1.92 and 1.93 Å; nearest metal Zn at 2.93 Å", "from_the_defect_Å": 2.41, "in_the_perfect_film": "O at 1.81, 1.82, 1.84 and 1.99 Å; nearest metal Zn at 2.79 Å", "moved_from_there_Å": 0.11, "in_the_perfect_film_in_r²SCAN": {"C_Q_MHz": 27.8, "η": 0.47}, "C_Q_MHz": {"r²SCAN": 21.6, "LAK": 21.8, "HSE06": 22.5}, "η": {"r²SCAN": 0.68, "LAK": 0.68, "HSE06": 0.68}}], "other_atoms_within_4_Å": {"columns": "the atom (and its neighbours), its distance from the defect in Å, C_Q in MHz in the perfect film in r²SCAN, the same here in r²SCAN, LAK and HSE06, and η here in r²SCAN", "rows": ["Zn 69 (4 O) 2.51 -26.2 -18.6 -18.9 -19.2 0.20", "O 89 (Ga2Zn) 2.52 5.07 -4.47 -4.22 -4.66 0.85", "O 92 (Ga2Zn) 2.57 5.82 5.24 4.78 5.45 0.30", "Zn 43 (5 O) 2.64 22.9 34.9 35.7 35.2 0.38", "Ga 11 (4 O) 2.80 -10.9 -8.9 -9.0 -9.4 0.27", "O 149 (GaZn2) 2.87 -2.97 -2.90 -2.75 -3.02 0.90", "O 72 (GaZn2) 3.07 5.16 5.03 4.63 5.28 0.18", "Zn 49 (4 O) 3.08 -19.9 -18.2 -18.5 -19.1 0.78", "O 154 (GaZn3) 3.22 2.76 2.29 2.21 2.34 0.80", "O 132 (GaZn3) 3.25 2.23 2.43 2.34 2.51 0.86", "Zn 56 (4 O) 3.28 29.5 28.4 29.0 28.9 0.41", "O 73 (Ga2Zn) 3.35 3.94 3.82 3.54 4.02 0.79", "O 123 (Zn4) 3.44 3.81 3.74 3.53 3.87 0.27", "O 98 (Ga2Zn) 3.53 5.77 5.74 5.40 5.97 0.45", "O 96 (GaZn3) 3.55 -2.43 -2.60 -2.50 -2.72 0.81", "Ga 18 (4 O) 3.58 -10.7 -10.7 -10.6 -11.1 0.22", "O 129 (GaZn2) 3.64 4.60 4.52 4.19 4.73 0.14", "Ga 10 (4 O) 3.69 19.9 17.8 17.8 18.4 0.72", "O 83 (GaZn2) 3.75 4.44 -4.89 -4.67 -5.07 0.91", "Ga 0 (5 O) 3.86 -9.8 -11.3 -11.5 -11.9 0.39", "Zn 41 (4 O) 3.92 17.5 19.2 19.8 19.8 0.44", "O 99 (Ga2Zn) 3.93 4.95 4.92 4.60 5.12 0.53"]}, "run_times": ["r²SCAN ground state, with core levels and field gradients, in VASP, 2 runs (156 to 157 atoms): 499 to 619 s each on 16 vCPUs (Intel Xeon).", "LAK ground state, with core levels and field gradients, in VASP (157 atoms): 800 s on 16 vCPUs (Intel Xeon).", "HSE06 ground state, with core levels and field gradients, in VASP (157 atoms): 2,315 s on 16 vCPUs (Intel Xeon)."]}